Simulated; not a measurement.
{"formula": "Cu4Zn2Ge", "space_group": "Cmmm", "property": "orbital make-up of the electronic states", "method": {"name": "r²SCAN, with Löwdin's projections of the states", "program": "our DFT code", "known_error": "In our tests on 61 crystals, our DFT code and VASP agreed within 0.05 eV on a centre and 1 point on a share nine times in ten, but another choice of orbitals often changes a share by 10 to 60% of itself, and typically moves a centre by 0.1 eV, or by 0.3 for an early metal's d and 0.7 for a metal's p."}, "notes": ["Our DFT code projects the states on free atoms' orbitals, made orthogonal by Löwdin's method, and our own script averages over energy, so counts and shares are approximate.", "A shell's centre is the mean energy of the middle 80% of its filled states, over all its element's atoms, and its marks are the means around their 10% and 90% points. Its count includes its share of the bonds, so a formally empty shell has one too.", "In our tests against measurement (in arXiv:1505.05245 and arXiv:2007.11150), r²SCAN put the d states of Zn and Cd 1.6 to 3.2 eV too high.", "Energies are from the Fermi level, and states are counted down to −12 eV, or −17 for Zn 3d, Ge 4s and Ge 4p. A shell may have gaps between its marks, so its centre is a mean and needn't be a level. Weight in a distant band can pull a mark far out, and the centre too.", "Densities of states are of both spins, and are converged to about 5%, except beside narrow peaks and in dips. Those at the Fermi level are averaged over about 0.1 eV, so beside a steep edge they take in its tail."], "caution": "Some of these results are doubtful; see the notes after them.", "values": {"filled_shells": {"Cu 3d": {"electrons_per_atom": 9.8, "centre_eV": -3.26, "lower_mark_eV": -4.6, "upper_mark_eV": -2.1}, "Zn 3d": {"electrons_per_atom": 10.0, "centre_eV": -7.54, "lower_mark_eV": -7.9, "upper_mark_eV": -7.0}, "Ge 4s": {"electrons_per_atom": 1.6, "centre_eV": -8.55, "lower_mark_eV": -11.9, "upper_mark_eV": -1.9}, "Ge 4p": {"electrons_per_atom": 3.3, "centre_eV": -4.15, "lower_mark_eV": -8.6, "upper_mark_eV": -0.6}}, "states_at_the_fermi_level_per_eV_per_atom": 0.29, "mean_states_per_eV_per_atom_in_ranges_from_the_fermi_level": {"−1.5 to 0 eV": 0.36, "−0.3 to 0 eV": 0.3, "0 to 0.3 eV": 0.25, "0 to 1.5 eV": 0.25}, "shares_at_the_fermi_level_percent": {"Ge 4p": 26, "Cu 3d": 21, "Ge 4s": 2, "Zn 3d": 1, "the rest": 51}, "states_at_the_fermi_level_per_eV_per_atom_of_its_element": {"Cu 3d": 0.11, "Zn 3d": 0.007, "Ge 4s": 0.051, "Ge 4p": 0.53}}, "structure": {"cell": {"a": 8.273, "b": 8.463, "c": 2.677}, "sites": [["Cu", "4e", 0.25, 0.25, 0], ["Cu", "4h", 0.2571, 0, 0.5], ["Zn", "4j", 0, 0.3201, 0.5], ["Ge", "2a", 0, 0, 0]], "relaxed_in": "r²SCAN", "starting_structure": "a calculated one from the Alexandria database"}, "ground_state": {"method": "r²SCAN", "program": "our DFT code", "energy_above_hull_meV_per_atom": 132, "magnetic_order": "none"}, "notes_on_the_results": {"notes": ["Within 1.5 eV of the Fermi level the density of states, per eV and atom and averaged over about 0.1 eV, is highest (0.47) at the lower end of that range. Within 1.5 eV of the Fermi level it is lowest (0.23) at +1.30 eV.", "The rest of the states lies in shells that aren't named, such as most elements' outer s, or in no orbital, as between the atoms. At the Fermi level it is so large that the named shells are a poor description. Most metals' empty p shells aren't projected on, so their neighbours' counts and shares take in part of that weight."]}, "run_times": {"this_property": ["Our DFT code, r²SCAN single point with density of states (7 atoms, 468 k-points, 2,904-point k-mesh for the density of states): 17 s on 16 vCPUs (Intel Xeon)."]}}